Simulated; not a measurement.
{"formula": "ZrRu2Zn", "space_group": "P4/mmm", "property": "magnetic ordering temperature, exchange couplings and magnons", "method": {"name": "r²SCAN linear response, with a classical Monte Carlo", "program": "The DFT code and UppASD 6.0.2"}, "notes": ["The spins are turned slightly, with all the electrons free to relax, and the energy is mapped on E = −Σ J e·e over pairs of unit vectors, so a positive J favours parallel spins.", "The Curie–Weiss temperature is much rougher than an ordering temperature, and can have the wrong sign where couplings compete.", "A coupling's neighbours are the number of such pairs that an atom of its first site has, on average."], "caution": "Some of these results are doubtful; see the notes after them.", "values": {"curie_temperature_K": 117, "mean_field_temperature_K": 139, "curie_weiss_temperature_K": 139, "model_keeps_the_order": true, "magnon_bandwidth_meV": 399, "mean_spins_with_what_they_induce_μB": {"Ru": 0.29}, "chief_couplings": [{"pair": "Ru–Ru", "distance_Å": 3.05, "neighbours": 4, "J_meV": 4.03}, {"pair": "Ru–Ru", "distance_Å": 3.27, "neighbours": 2, "J_meV": 3.45}, {"pair": "Ru–Ru", "distance_Å": 4.31, "neighbours": 2, "J_meV": 1.3}, {"pair": "Ru–Ru", "distance_Å": 4.31, "neighbours": 2, "J_meV": 0.28}, {"pair": "Ru–Ru", "distance_Å": 4.47, "neighbours": 8, "J_meV": 0.34}, {"pair": "Ru–Ru", "distance_Å": 5.42, "neighbours": 8, "J_meV": 0.5}, {"pair": "Ru–Ru", "distance_Å": 6.55, "neighbours": 2, "J_meV": -0.53}, {"pair": "Ru–Ru", "distance_Å": 7.22, "neighbours": 8, "J_meV": 0.24}]}, "structure": {"cell": {"a": 4.315, "c": 3.273}, "sites": [["Zr", "1a", 0, 0, 0], ["Ru", "2e", 0, 0.5, 0.5], ["Zn", "1c", 0.5, 0.5, 0]], "relaxed_in": "r²SCAN", "starting_structure": "a calculated one from the Alexandria database"}, "ground_state": {"method": "r²SCAN", "program": "dft", "energy_above_hull_meV_per_atom": 81, "magnetic_order": "ferromagnetic"}, "notes_on_the_results": {"notes": ["In this calculation it is a metal.", "All of one atom's couplings add up to: Ru +35.8 meV. The model fades them out between 12 and 24 Å, and each sum is of the faded ones, though the chief couplings are given whole.", "In the model this order is stable against every small turn, so no spiral, canting or other order lies lower.", "Moments this small change their size as they turn, which the model leaves out, so the temperatures may be wrong by a factor of two or more.", "The magnons are from linear spin-wave theory without anisotropy, and the stiffness D of ħω = Dq² is 848 meV Å². That is an exchange stiffness A of 3.2 pJ/m. But the long waves depend too much on distant couplings for that to be given as a value. The higher magnons would be broadened by the electrons' spin flips. The model holds these small moments at a fixed size, so its magnons may be far off.", "The response is on a k-mesh of 1,458 points, with a smearing of 0.1 eV.", "A metal's distant couplings converge slowly. In our test on 142 metals of up to 16 atoms, by the force theorem, a k-mesh 1.5 times as fine, with the couplings faded out by 36 Å, changed the mean-field temperature by a median 1%. It changed those stiffnesses and magnon speeds that we would give as values by a median 3%, and one in ten by over 14%, and it reversed the order's stability against small turns in 9 of the metals.", "The remaining notes are on the crystal's structure and ground state.", "DFT often gives a metal weak moments that the real one lacks, so this one's may not be real.", "The ground state leaves out spin–orbit coupling, which is strong on Ru, and can change or remove the moments, and with them the order and any gap."]}, "run_times": {"this_property": ["r²SCAN single point (4 atoms, 250 k-points, spin-polarised, light settings): 4 s on 4 vCPUs (Intel Xeon).", "r²SCAN single point with exchange couplings (4 atoms, 1,458 k-points, spin-polarised): 11 min on 4 vCPUs (Intel Xeon).", "UppASD, classical Heisenberg Monte Carlo temperature scan with the model's ground state and spin waves (2 spins and 1,894 couplings per cell, supercells of some thousands of spins): 6.5 min on 4 vCPUs (AMD EPYC).", "Together these used 72 vCPU-minutes."]}}